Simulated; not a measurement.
{"formula": "Cu2HgGeSeS3", "space_group": "Cm", "property": "band gap under pressure", "method": {"name": "r²SCAN, from cells of slightly less and more volume with the shape and atoms relaxed, at 0 K", "program": "dft", "known_error": "In our tests of r²SCAN on nine mostly stiff crystals without moments, the gap's dE/d ln V was on average 1.0 eV from the measured one and its dE/dP 7 meV per GPa, though a soft crystal's error per GPa can be many times that."}, "notes": ["The slopes leave out spin–orbit coupling, which can change them.", "The remaining notes are on the crystal's structure and ground state.", "r²SCAN puts Cu's and Ag's filled d levels too high, so such a compound's gap is typically 0.6 to 1.1 eV too narrow, and can close."], "structure": {"cell": {"a": 7.894, "b": 7.877, "c": 6.596, "beta": 126.21}, "sites": [["Cu", "4b", 0, 0.2351, 0], ["Hg", "2a", 0.4911, 0, 0.4839], ["Ge", "2a", 0.9815, 0, 0.4806], ["Se", "2a", 0.3548, 0, 0.7649], ["S", "2a", 0.8938, 0, 0.7505], ["S", "4b", 0.3546, 0.2751, 0.2156]], "relaxed_in": "r²SCAN", "starting_structure": "a calculated one from the Open Quantum Materials Database"}, "values": {"gap_slope_with_pressure_meV_per_GPa": 35.5, "gap_slope_with_log_volume_eV": -2.58, "least_direct_gap_slope_with_log_volume_eV": -2.35, "hydrostatic_bulk_modulus_GPa": 72.6}, "ground_state": {"method": "r²SCAN", "program": "dft", "energy_above_hull_meV_per_atom": 24, "band_gap_eV": 0.23, "band_gap_with_spin_orbit_eV": 0.22, "magnetic_order": "none"}, "notes_on_the_results": {"notes": ["With 1% less and more volume (steps of 0.01 in ln V), and the shape and atoms relaxed, the pressure changes by +0.74 and −0.71 GPa, which is a bulk modulus of 72.6 GPa. Each 1% of volume changes a by 0.30%, b by 0.33% and c by 0.34%, and the angles too.", "The r²SCAN gap changes by +26 meV when squeezed and by −25 meV when stretched, so dE/d ln V is −2.58 eV and dE/dP is 35.5 meV per GPa.", "The least direct gap changes by +24 meV when squeezed and by −23 meV when stretched, so its dE/d ln V is −2.35 eV and its dE/dP is 32.4 meV per GPa."]}, "run_times": {"this_property": ["r²SCAN relaxation in a fixed cell, 7 runs (8 atoms, 245 k-points): from 12 s (1 step) to 29 s (5 steps) on 16 vCPUs (AMD EPYC), summing to 2.4 min.", "r²SCAN single point with band energies, 3 runs (8 atoms, 128 k-points, bands at 228 k-points): 15 to 18 s each on 16 vCPUs (AMD EPYC), summing to 50 s.", "Together these used 52 vCPU-minutes."]}}